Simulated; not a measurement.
{"formula": "Y2PdTe", "space_group": "R-3m", "property": "relaxed structure and formation energy", "method": {"name": "r²SCAN+rVV10", "program": "dft"}, "notes": ["A learned potential took the relaxation's first steps, and DFT finished it. No distortion of lower symmetry was looked for, except any that an order of spins or orbitals brings, so the crystal may be unstable against one.", "The values with spin–orbit coupling rest on a further run, with no atom moved. All the others leave it out.", "The hull is built from a list of measured and predicted phases of these elements, in the same method. Most of those were relaxed by a learned potential and then loosely by DFT, which in a few left the potential's cell as it was.", "In our tests the cohesive energies of 22 transition metals missed by 0.4 eV per atom on average, and a compound carries its elements' errors in proportion.", "The states at the Fermi level are averaged over about 0.1 eV.", "Our list of phases has no other structure of this formula, so none was compared."], "values": {"formation_energy_eV_per_atom": -1.165, "energy_above_hull_meV_per_atom": 77, "cohesive_energy_eV_per_atom": 5.07, "band_gap_eV": 0.0, "states_at_fermi_level_per_eV_per_atom": 0.65, "unenhanced_sommerfeld_coefficient_mJ_per_K2_per_mol_of_atoms": 1.52, "density_g_per_cm3": 6.4, "volume_Å3_per_atom": 26.73, "magnetic_order": "none", "formation_energy_with_spin_orbit_eV_per_atom": -1.159, "band_gap_with_spin_orbit_eV": 0.0, "states_at_fermi_level_with_spin_orbit_per_eV_per_atom": 0.64, "dimensions_of_bonding": 3, "is_polar": false, "nearest_neighbours_Å": {"Y–Pd": 2.85, "Y–Te": 3.15}, "neighbours": {"Y": "3 Pd at 2.85 Å and 3 Te at 3.15 Å", "Pd": "6 Y at 2.85 Å [octahedron]", "Te": "6 Y at 3.15 Å [TeY₆ octahedron, angles 82 to 98°]"}, "shortest_distances_of_other_pairs_Å": {"Y–Y": 3.94}, "lowest_mixture_of_other_formulas": [{"formula": "YPd", "space_group": "Cmcm", "share_of_atoms": 0.5, "formation_energy_eV_per_atom": -0.905, "structure_is_from": "the Materials Project"}, {"formula": "YTe", "space_group": "P6_3/mmc", "share_of_atoms": 0.5, "formation_energy_eV_per_atom": -1.578, "structure_is_by_analogy": true}], "energy_above_that_mixture_meV_per_atom": 77}, "structure": {"cell": {"a": 4.123, "c": 21.792}, "sites": [["Y", "6c", 0, 0, 0.2614], ["Pd", "3a", 0, 0, 0], ["Te", "3b", 0, 0, 0.5]], "relaxed_in": "r²SCAN+rVV10", "before_relaxation": {"source": "a calculated one from the Alexandria database", "space_group": "R-3m", "cell": {"a": 4.15, "c": 22.026}, "sites": [["Y", "6c", 0, 0, 0.261], ["Pd", "3a", 0, 0, 0], ["Te", "3b", 0, 0, 0.5]]}}, "notes_on_the_results": {"notes": ["Through its 3 Te, Y shares edges with 3 Y, and corners with 9 Y (Y–Te–Y 82 to 180°). That count leaves out Pd.", "The formation energy is relative to hcp Y (ferromagnetic in r²SCAN+rVV10, unlike the real metal; the moments lower that metal by about 40 meV per Y atom), fcc Pd (ferromagnetic in r²SCAN+rVV10, unlike the real metal; the moments lower that metal by about 10 meV per Pd atom) and trigonal Te.", "The YTe in the mixture lies 35 meV per atom below a measured form, which is in space group Fm-3m (COD 9008769).", "No lower state came from starting with parallel or opposed spins."], "on_the_method": {"known_error": "On compounds with a large volume per atom in our tests, it missed measured formation enthalpies by 0.06 eV per atom and volumes by 1.7% on average. Its competing phases and elements may have used any of our builds. Put on one zero, their energies agreed within 0.13 meV per atom in nine of ten, but about one magnetic run in fifty ended in another state."}}, "run_times": {"relaxation_and_ground_state": ["The learned potential PET-MAD, first guess at the structure, which DFT may not use (4 atoms): 11 s on 4 vCPUs (Intel Xeon).", "r²SCAN+rVV10 single point, 9 runs: from 3 s (4 atoms, 338 k-points, light settings) to 8 s (8 atoms, 169 k-points, spin-polarised, light settings) on 4 vCPUs (AMD EPYC), summing to 50 s.", "r²SCAN+rVV10 single point, 2 runs (8 atoms, 196 k-points, spin-polarised, light settings): 7 to 9 s each on 16 vCPUs (AMD EPYC).", "r²SCAN+rVV10 relaxation (4 atoms, 392 k-points, 5 steps): 6 s on 4 vCPUs (AMD EPYC).", "r²SCAN+rVV10 relaxation (4 atoms, 2,048 k-points, 5 steps): 19 s on 16 vCPUs (Intel Xeon).", "r²SCAN+rVV10 single point with band energies (4 atoms, 500 k-points, bands at 213 k-points): 6 s on 4 vCPUs (AMD EPYC).", "r²SCAN+rVV10 single point with density of states (4 atoms, 1,372 k-points): 10 s on 4 vCPUs (AMD EPYC).", "r²SCAN+rVV10+SOC single point with density of states (4 atoms, 1,372 k-points): 20 s on 16 vCPUs (Intel Xeon).", "Together these used 20 vCPU-minutes."]}}